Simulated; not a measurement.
{"formula": "PS2F", "space_group": "Pnna", "property": "phonon spectrum", "method": {"name": "harmonic phonons by finite displacements in r²SCAN+rVV10", "program": "The DFT code for the forces and phonopy 4.13 for the interpolation, with our own scripts for the force constants and sums", "known_error": "In our tests of r²SCAN on insulators without moments, the highest optical frequency at Γ, without any longitudinal shift, was typically 1.3% from the measured one (91 crystals) and the entropy at 298 K 1.2% (62), with nine in ten within about 6 and 4%, but one soft polar mode was 30% too low."}, "notes": ["The force constants are from frozen waves at 8 distinct wavevectors, on a superlattice that is at least 11 Å across.", "The LO–TO splitting is from Born charges and ε∞ found by perturbation theory with r²SCAN.", "The optical frequencies at Γ are without the shift of the longitudinal modes.", "The sums over the modes are given whether or not the crystal survives to each temperature, and leave out anharmonicity and thermal expansion.", "An instability between the calculated wavevectors could be missed, as could a weak one to a uniform strain.", "The Debye temperature is that of a Debye spectrum with the same mean frequency, and can lie far from the usual one, which rests on the sound waves.", "Wavevectors q are in the reciprocal axes of the conventional cell.", "The remaining notes are on the crystal's structure and ground state.", "The gap in r²SCAN+rVV10 is typically 20 to 30% too narrow, by our tests."], "caution": "Some of these results are doubtful; see the notes after them.", "values": {"has_imaginary_modes": null, "highest_frequency_cm-1": 822, "optical_frequencies_at_gamma_cm-1": [27, 33, 41, 65, 72, 91, 101, 143, 151, 162, 171, 210, 210, 218, 228, 244, 246, 246, 248, 285, 286, 293, 296, 306, 309, 323, 324, 331, 338, 351, 357, 380, 382, 454, 455, 462, 463, 615, 628, 672, 688, 783, 800, 802, 810], "highest_longitudinal_frequency_at_gamma_cm-1": 822, "frequencies_at_zone_boundary_cm-1": {"q = (0, 1/2, 1/2)": [17, 17, 44, 44, 50, 50, 63, 63, 100, 100, 142, 142, 163, 163, 209, 209, 224, 224, 246, 246, 250, 250, 285, 285, 295, 295, 306, 306, 327, 327, 336, 336, 358, 358, 380, 380, 458, 458, 460, 460, 618, 618, 686, 686, 795, 795, 797, 797], "q = (0, 0, 1/2)": [17, 17, 24, 24, 49, 49, 53, 53, 97, 97, 147, 147, 167, 167, 209, 209, 224, 224, 245, 245, 248, 248, 285, 285, 294, 294, 307, 307, 324, 324, 334, 334, 354, 354, 381, 381, 454, 454, 463, 463, 621, 621, 680, 680, 800, 800, 817, 817], "q = (0, 1/2, 0)": [19, 19, 31, 31, 60, 60, 65, 65, 99, 99, 142, 142, 162, 162, 209, 209, 226, 226, 247, 247, 250, 250, 285, 285, 295, 295, 306, 306, 327, 327, 337, 337, 358, 358, 379, 379, 458, 458, 460, 460, 618, 618, 691, 691, 793, 793, 797, 797], "q = (1/2, 0, 1/2)": [37, 37, 60, 60, 81, 81, 82, 82, 123, 123, 131, 131, 191, 191, 192, 192, 212, 212, 214, 214, 296, 296, 298, 298, 304, 304, 306, 306, 347, 347, 350, 350, 392, 392, 393, 393, 469, 469, 473, 473, 619, 619, 630, 630, 787, 787, 801, 801], "q = (1/2, 1/2, 1/2)": [39, 39, 63, 63, 87, 87, 88, 88, 121, 121, 129, 129, 189, 189, 193, 193, 215, 215, 216, 216, 297, 297, 300, 300, 305, 305, 305, 305, 347, 347, 347, 347, 375, 375, 383, 383, 469, 469, 471, 471, 622, 622, 624, 624, 790, 790, 794, 794], "q = (1/2, 0, 0)": [41, 41, 59, 59, 75, 75, 87, 87, 120, 120, 133, 133, 188, 188, 195, 195, 210, 210, 216, 216, 296, 296, 299, 299, 304, 304, 305, 305, 346, 346, 351, 351, 384, 384, 403, 403, 468, 468, 475, 475, 617, 617, 633, 633, 785, 785, 801, 801], "q = (1/2, 1/2, 0)": [52, 52, 52, 52, 88, 88, 88, 88, 125, 125, 125, 125, 191, 191, 191, 191, 216, 216, 216, 216, 298, 298, 298, 298, 305, 305, 305, 305, 347, 347, 347, 347, 379, 379, 379, 379, 470, 470, 470, 470, 624, 624, 624, 624, 792, 792, 792, 792]}, "dispersion_cm-1": {"(ζ, 0, 0)": {"ζ = 0": [0, 0, 0, 27, 33, 41, 65, 72, 91, 101, 143, 151, 162, 171, 209, 210, 218, 237, 244, 246, 246, 249, 285, 286, 293, 295, 306, 309, 323, 331, 334, 351, 357, 380, 382, 454, 455, 462, 463, 478, 615, 628, 672, 693, 783, 800, 802, 810], "ζ = 1/4*": [12, 26, 40, 62, 68, 75, 76, 81, 119, 125, 132, 140, 155, 166, 199, 201, 201, 210, 238, 243, 272, 279, 292, 294, 295, 296, 314, 315, 337, 340, 345, 351, 369, 380, 385, 443, 460, 461, 464, 482, 612, 626, 649, 668, 782, 799, 801, 801], "ζ = 1/2": [41, 41, 59, 59, 75, 75, 87, 87, 120, 120, 133, 133, 188, 188, 195, 195, 210, 210, 216, 216, 296, 296, 299, 299, 304, 304, 305, 305, 346, 346, 351, 351, 384, 384, 403, 403, 468, 468, 475, 475, 617, 617, 633, 633, 785, 785, 801, 801]}, "(0, ζ, 0)": {"ζ = 0": [0, 0, 0, 27, 33, 41, 65, 72, 91, 101, 143, 151, 162, 171, 209, 210, 219, 228, 244, 246, 246, 249, 285, 286, 293, 295, 306, 309, 324, 326, 336, 338, 351, 357, 380, 382, 454, 455, 462, 463, 615, 628, 688, 692, 783, 800, 802, 810], "ζ = 1/4*": [12, 22, 23, 36, 42, 49, 63, 70, 94, 101, 142, 147, 161, 168, 209, 210, 222, 228, 246, 247, 248, 249, 285, 286, 293, 295, 306, 308, 325, 327, 336, 338, 354, 358, 379, 381, 455, 457, 461, 462, 615, 624, 689, 692, 786, 797, 799, 804], "ζ = 1/2": [19, 19, 31, 31, 60, 60, 65, 65, 99, 99, 142, 142, 162, 162, 209, 209, 226, 226, 247, 247, 250, 250, 285, 285, 295, 295, 306, 306, 327, 327, 337, 337, 358, 358, 379, 379, 458, 458, 460, 460, 618, 618, 691, 691, 793, 793, 797, 797]}, "(0, 0, ζ)": {"ζ = 0": [0, 0, 0, 27, 33, 41, 65, 72, 91, 101, 143, 151, 162, 171, 209, 210, 218, 228, 245, 246, 246, 249, 285, 286, 293, 295, 306, 309, 323, 324, 331, 338, 351, 357, 380, 382, 454, 455, 462, 463, 615, 628, 672, 688, 800, 802, 810, 822], "ζ = 1/4*": [9, 13, 24, 26, 31, 45, 61, 66, 93, 100, 144, 150, 164, 170, 209, 210, 220, 227, 245, 246, 247, 248, 285, 285, 293, 295, 306, 308, 323, 324, 332, 337, 352, 356, 380, 382, 454, 455, 462, 463, 617, 626, 674, 685, 800, 801, 812, 820], "ζ = 1/2": [17, 17, 24, 24, 49, 49, 53, 53, 97, 97, 147, 147, 167, 167, 209, 209, 224, 224, 245, 245, 248, 248, 285, 285, 294, 294, 307, 307, 324, 324, 334, 334, 354, 354, 381, 381, 454, 454, 463, 463, 621, 621, 680, 680, 800, 800, 817, 817]}}, "density_of_states": {"bin_width_cm-1": 50, "percent_of_modes": [6, 12, 7, 7, 11, 11, 12, 9, 1, 8, 0, 0, 6, 3, 0, 7, 2]}, "mean_frequency_cm-1": 321, "mean_frequency_by_element_cm-1": {"P": 420, "S": 268, "F": 331}, "debye_temperature_of_the_mean_frequency_K": 617, "widest_gap_cm-1": 130, "branch_groups": [{"branches": 28, "range_cm-1": [0, 317], "kinetic_energy_percent": {"S": 56, "F": 27, "P": 17}}, {"branches": 12, "range_cm-1": [323, 482], "kinetic_energy_percent": {"S": 59, "P": 23, "F": 18}}, {"branches": 4, "range_cm-1": [612, 693], "kinetic_energy_percent": {"P": 67, "S": 31}}, {"branches": 4, "range_cm-1": [782, 822], "kinetic_energy_percent": {"F": 54, "P": 45}}], "zero_point_energy_meV_per_atom": 59.8, "vibrational_free_energy_meV_per_atom": {"50 K": 59, "100 K": 56, "200 K": 43, "298 K": 22, "600 K": -79, "1000 K": -270}, "vibrational_entropy_J_per_K_mol_atoms": {"50 K": 3.2, "100 K": 7.9, "200 K": 16.9, "298 K": 24.2, "600 K": 39.5, "1000 K": 51.7}, "isochoric_heat_capacity_J_per_K_mol_atoms": {"50 K": 4.6, "100 K": 9.5, "200 K": 16.4, "298 K": 19.8, "600 K": 23.3, "1000 K": 24.3}, "isochoric_specific_heat_at_298_K_J_per_g_K": 0.695, "mean_on_site_force_constant_N_per_m": {"P": 430, "S": 185, "F": 189}, "rms_displacement_along_one_axis_at_298_K_Å": null, "rms_displacement_along_one_axis_at_0_K_Å": null, "rms_displacement_by_axis_at_298_K_Å": null}, "structure": {"cell": {"a": 5.874, "b": 6.313, "c": 9.114}, "sites": [["P", "4c", 0.25, 0, 0.0492], ["S", "8e", 0.0529, 0.2242, 0.9507], ["F", "4c", 0.25, 0, 0.2233]], "relaxed_in": "r²SCAN+rVV10", "starting_structure": "a calculated one from the Alexandria database"}, "ground_state": {"method": "r²SCAN+rVV10", "program": "dft", "energy_above_hull_meV_per_atom": 112, "magnetic_order": "none"}, "notes_on_the_results": {"notes": ["No mode is imaginary at the wavevectors that were calculated. Between them the interpolation dips to 3i cm⁻¹ in a few modes, which is probably its own error. Calculated directly at q = (1/8, 0, 0), where it gave 3i, the lowest mode is 8 cm⁻¹.", "The zone's boundary is listed only where a wave doubles the cell. The softest mode there has 59% of its kinetic energy on S, 27% on P and 13% on F, and moves the atoms mostly along a.", "The displacements are unsettled and may be far off, and the sums at 50 to 200 K are less sure than the rest, since they rest on the longest waves, which the interpolation makes too soft.", "A mode at Γ or on the zone's boundary is too soft, beside the calculation's noise, to be sure of its frequency or that it's real.", "The dispersion's lines are in the reciprocal axes of the conventional cell, and run from Γ up to the wave that doubles the primitive cell. A point with * is interpolated, which is least sure for the lowest branches, and can make a real mode imaginary. At ζ = 0 the longitudinal modes have their shift for that direction. Here the interpolation may well make the lowest modes too soft.", "The remaining notes are on the crystal's structure and ground state.", "The crystal's relaxation began in space group P2_1/c with 16 atoms in the primitive cell, and ended within 0.03 Å of the higher symmetry of space group Pnna."]}, "run_times": {"this_property": ["r²SCAN+rVV10 single point (16 atoms, 96 k-points): 18 s on 4 vCPUs (AMD EPYC).", "r²SCAN+rVV10 single point, 65 runs: from 7 s (16 atoms, 96 k-points) to 1.9 min (128 atoms, 18 k-points) on 16 vCPUs, summing to 28 min.", "r²SCAN DFPT permittivity and Born charges with their ground state (16 atoms, 48 k-points, further k-points of its own for the field's response): 25 s on 16 vCPUs (AMD EPYC).", "phonopy, phonon spectrum and thermal properties from given force constants (16 atoms): 3 s on 4 vCPUs (AMD EPYC).", "phonopy, phonon density of states from given force constants (16 atoms): 2 s on 4 vCPUs (AMD EPYC).", "phonopy, phonon dispersion from given force constants (16 atoms): 2 s on 4 vCPUs (AMD EPYC).", "Together these used 7.7 vCPU-hours."]}}